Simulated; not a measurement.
{"material": "amorphous Zn₇₅Si₁₇Sn₈ oxide", "nominal_atomic_percent": {"O": 55.56, "Si": 7.56, "Sn": 3.56, "Zn": 33.33}, "how_its_cells_were_made": "The learned potential PET-MAD-S 1.6 cooled 6 melts of about 99 atoms (starting temperature 2500 to 3500 K) at 54 to 77 K/ps, with its pressure corrected to DFT's, to 45% of their starting temperature, and then to 300 K in a few ps. VASP, in r²SCAN+rVV10 without spin, then relaxed each glass's atoms and volume at 0 K. Springs kept the hot anions from pairing. So fast a quench leaves more disorder than a real glass has, and the composition may really crystallise or unmix.", "cell": "Number 5 of 6. One cell's values scatter about the glass's.", "atoms_in_the_cell": {"O": 55, "Si": 7, "Sn": 4, "Zn": 33}, "structure": {"method": "A learned potential's quench, last relaxed in r²SCAN+rVV10 by our DFT code.", "cubic_cell_side_angstrom": 10.763, "positions_angstrom": {"O": [[8.77, 2.53, 6.17], [1.27, 5.79, 3.66], [2.01, 10.54, 8.76], [5.06, 10.35, 8.69], [9.87, 3.83, 9.46], [5.86, 9.82, 3.05], [4.89, 0.36, 5.17], [3.9, 5.06, 0.17], [1.72, 3.5, 9.39], [4.23, 8.32, 1.36], [6.65, 4.45, 2.03], [9.05, 6.58, 8.8], [4.85, 2.21, 1.61], [0.7, 5.85, 0.59], [3.8, 3.48, 4.27], [3.05, 6.46, 6.06], [0.31, 7.36, 6.89], [2.62, 7.44, 9.35], [4.44, 8.51, 4.88], [6.84, 9.31, 5.48], [8.23, 1.28, 9.54], [7.07, 0.52, 7.22], [0.11, 8.9, 9.64], [4.94, 7.43, 7.36], [2.7, 0.17, 0.54], [6.93, 7.06, 2.52], [8.82, 7.12, 5.48], [9.27, 10.1, 6.63], [0.23, 1.69, 10.61], [7.56, 8.81, 8.05], [0.12, 1.84, 7.98], [10.16, 2.66, 3.52], [6.85, 1.98, 3.49], [1.39, 9.74, 6.2], [6.68, 4.25, 9.84], [3.37, 1.71, 6.99], [2.75, 0.37, 3.27], [4.88, 2.16, 9.47], [10.64, 9.43, 3.82], [6.02, 7.54, 10.32], [4.13, 4.54, 7.73], [0.1, 4.69, 6.26], [1.27, 1.65, 5.31], [6.06, 3.03, 6.49], [8.96, 5.21, 2.73], [8.72, 2.44, 1.24], [5.44, 6.06, 5.12], [10.22, 10.47, 1.4], [9.64, 7.82, 1.94], [1.81, 3.19, 1.82], [1.32, 8.67, 1.67], [6.89, 10.36, 0.67], [7.82, 4.81, 7.19], [8.24, 5.95, 0.41], [7.55, 4.32, 4.67]], "Si": [[0.3, 2.73, 9.36], [7.67, 5.74, 1.87], [10.57, 9.08, 2.22], [7.57, 3.59, 6.13], [7.68, 9.85, 6.78], [4.48, 7.19, 5.82], [5.49, 9.73, 4.64]], "Sn": [[6.18, 8.58, 1.4], [1.6, 0.73, 7.09], [8.32, 3.24, 3.07], [9.5, 5.96, 6.94]], "Zn": [[2.99, 1.65, 1.72], [6.43, 0.68, 9.48], [2.09, 4.51, 0.35], [10.24, 8.69, 5.6], [9.94, 5.62, 10.27], [3.37, 1.58, 4.76], [10.59, 2.99, 5.38], [5.19, 0.93, 7.01], [3.67, 0.29, 9.72], [3.38, 6.23, 8.12], [5.19, 3.61, 0.27], [8.75, 0.52, 0.53], [1.2, 10.66, 4.32], [7.28, 6.4, 4.67], [1.2, 7.64, 10.75], [0.89, 10.56, 10.51], [6.18, 0.82, 2.13], [5.81, 3.67, 8.3], [8.93, 1.28, 7.65], [9.26, 8.55, 8.85], [2.23, 4.25, 3.37], [4.05, 6.93, 0.02], [8.2, 3.17, 10.27], [3.31, 2.97, 8.5], [4.55, 4.39, 5.83], [0.03, 2.29, 1.72], [7.2, 6.12, 9.55], [3.0, 9.61, 2.03], [5.69, 8.57, 8.67], [10.65, 6.24, 2.45], [5.4, 3.31, 3.17], [1.24, 6.18, 5.51], [1.45, 8.63, 8.02]]}}, "density": {"method": "The volume that VASP's r²SCAN+rVV10 gave after the learned potential's quench.", "known_error": "It was 4% from the measured density (root mean square) in 45 oxide glasses and dense films.", "g_per_cm3": 4.94}, "thermal_conductivity": {"method": "Calculated by the harmonic theory of Allen and Feldman, in r²SCAN+rVV10 without spin, by our plane-wave PAW DFT code. That relaxed the cell's atoms again at its volume, to 0.003 eV/Å, and found its force constants by perturbation theory, at 500 eV and Γ. They were interpolated to 4×4×4 wavevectors, with the long-ranged forces of the Born charges. A mode's diffusivity sums its couplings to the others by the heat flux, and we gave that sum's delta function a Gaussian's standard deviation of 1 meV, which is four spacings of the lower half of the modes. The modes have Bose–Einstein statistics, and the structure is frozen at every temperature. Anharmonicity, the long free paths of sound waves, any electrons' heat and a film's interfaces are left out.", "known_error": "It usually reads low, and it failed its check on films. For about 55 bulk oxide glasses at room temperature, it gave a median 0.8 of the measured value, and 0.65 to 1.1 for eight in ten. About a quarter of those were measured as diffusivities, which we multiplied by our own heat capacities. For 19 oxide and nitride films the median was 0.8 too, but that range was 0.5 to 1.6, and it predicted the changes between one laboratory's films no better than assuming none. In–Zn and In–Ga–Zn oxides read 0.45 to 0.75, and no oxide of Hf or Zr could be checked. Other temperatures are nearly unchecked, and the cold values can be much lower still, as Si₃N₄'s was at 100 K.", "at_300_k_w_per_m_k": 0.686, "along_x_y_and_z_at_300_k_w_per_m_k": [0.669, 0.666, 0.722], "by_temperature_w_per_m_k": {"100 K": 0.428, "150 K": 0.537, "200 K": 0.607, "250 K": 0.653, "300 K": 0.686, "400 K": 0.725, "500 K": 0.747, "600 K": 0.76}}, "dielectric_response": {"method": "Perturbation theory in r²SCAN+rVV10 by our DFT code, on a shifted 2×2×2 mesh, with the ions' part from the harmonic modes at Γ. One soft mode can dominate that part in a cell.", "known_error": "These weren't themselves checked against measurements. In 356 oxide cells both constants were a median 2% above those of a method in VASP, whose static constant erred by about 25% against measured oxides. That one was 1.6 to 1.8 times too high for five of nine films with much La or Zr, and only 0.4 to 0.6 of the four highest measured constants, those of Nb₂O₅, SrTa₂O₆, LaLuO₃ and a bismuth borate.", "electronic_dielectric_constant": 3.61, "static_dielectric_constant": 10.4, "mean_born_charges_e": {"O": -1.92, "Si": 3.21, "Sn": 3.66, "Zn": 2.08}}, "run_times": ["r²SCAN+rVV10 relaxation, perturbation theory with a field and Allen–Feldman sums in our DFT code (99 atoms): 751 s on 16 vCPUs (AMD EPYC)."]}